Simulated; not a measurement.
{"formula": "ZrTi2Mn", "space_group": "Immm", "property": "relaxed structure and formation energy", "method": {"name": "r²SCAN", "program": "dft", "known_error": "On alloys and other crystals with few anions or none in our tests, it missed measured formation enthalpies by 0.05 eV per atom and volumes by 1.5% on average. Its competing phases and elements may have used any of our builds. Put on one zero, their energies agreed within 0.13 meV per atom in nine of ten, but about one magnetic run in fifty ended in another state."}, "notes": ["A learned potential took the relaxation's first steps, and DFT finished it. No distortion of lower symmetry was looked for, except any that an order of spins or orbitals brings, so the crystal may be unstable against one.", "The hull is built from a list of measured and predicted phases of these elements, in the same method. Most of those were relaxed by a learned potential and then loosely by DFT, which in a few left the potential's cell as it was.", "In our tests the cohesive energies of 22 transition metals missed by 0.4 eV per atom on average, and a compound carries its elements' errors in proportion.", "The states at the Fermi level are averaged over about 0.1 eV.", "Our list of phases has no other structure of this formula, so none was compared."], "structure": {"cell": {"a": 3.104, "b": 4.63, "c": 9.32}, "sites": [["Zr", "2a", 0, 0, 0], ["Ti", "4j", 0.5, 0, 0.29], ["Mn", "2c", 0.5, 0.5, 0]], "relaxed_in": "r²SCAN", "before_relaxation": {"source": "a calculated one from the Alexandria database", "space_group": "Immm", "cell": {"a": 3.105, "b": 4.661, "c": 9.291}, "sites": [["Zr", "2a", 0, 0, 0], ["Ti", "4j", 0.5, 0, 0.2884], ["Mn", "2c", 0.5, 0.5, 0]]}}, "values": {"formation_energy_eV_per_atom": -0.01, "energy_above_hull_meV_per_atom": 54, "cohesive_energy_eV_per_atom": 4.58, "band_gap_eV": 0.0, "states_at_fermi_level_per_eV_per_atom": 0.63, "unenhanced_sommerfeld_coefficient_mJ_per_K2_per_mol_of_atoms": 1.49, "density_g_per_cm3": 6.0, "volume_Å3_per_atom": 16.74, "magnetic_order": "none", "dimensions_of_bonding": 3, "is_polar": false, "nearest_neighbours_Å": {"Ti–Mn": 2.5, "Zr–Mn": 2.79}, "neighbours": {"Zr": "4 Mn at 2.79 Å, 8 Ti (4 at 3.03 and 4 at 3.12 Å) and 2 Zr at 3.10 Å", "Ti": "2 Mn at 2.50 Å (77° apart), 6 Ti (4 at 2.88 and 2 at 3.10 Å) and 4 Zr (2 at 3.03 and 2 at 3.12 Å)", "Mn": "4 Ti at 2.50 Å and 4 Zr at 2.79 Å"}, "shortest_distances_of_other_pairs_Å": {"Mn–Mn": 3.1}, "lowest_mixture_of_other_formulas": [{"formula": "Ti", "share_of_atoms": 0.5}, {"formula": "ZrMn2", "space_group": "P6_3/mmc", "share_of_atoms": 0.375, "formation_energy_eV_per_atom": -0.171, "structure_is_from": "the Materials Project"}, {"formula": "Zr", "share_of_atoms": 0.125}], "energy_above_that_mixture_meV_per_atom": 54}, "notes_on_the_results": {"notes": ["The formation energy is relative to ω-Zr (lower in r²SCAN than its usual form), ω-Ti (lower in r²SCAN than its usual form) and antiferromagnetic δ-Mn (lower in r²SCAN than its usual form).", "No lower state came from starting with parallel or opposed spins."]}, "run_times": {"relaxation_and_ground_state": ["The learned potential PET-OMat, first guess at the structure, which DFT may not use (4 atoms): 10 s on 4 vCPUs (AMD EPYC).", "r²SCAN single point, 17 runs: from 7 s (4 atoms, 128 k-points, spin-polarised) to 32 s (8 atoms, 288 k-points, spin-polarised, light settings) on 4 vCPUs (AMD EPYC), summing to 4.4 min.", "r²SCAN single point, 11 runs (spin-polarised, light settings): from 13 s (8 atoms, 288 k-points) to 50 s (16 atoms, 256 k-points) on 16 vCPUs (AMD EPYC), summing to 3.8 min.", "r²SCAN relaxation (4 atoms, 540 k-points, 5 steps): 14 s on 4 vCPUs (AMD EPYC).", "r²SCAN relaxation, 9 runs: from 12 s (4 atoms, 480 k-points, spin-polarised, 7 steps) to 35 s (8 atoms, 288 k-points, spin-polarised, 7 steps) on 16 vCPUs (AMD EPYC), summing to 3.0 min.", "r²SCAN single point (4 atoms, 576 k-points, spin-polarised, light settings): 38 s on 4 vCPUs (AMD EPYC).", "r²SCAN single point with band energies (4 atoms, 648 k-points, bands at 478 k-points): 13 s on 4 vCPUs (AMD EPYC).", "Together these used 2.2 vCPU-hours."]}}